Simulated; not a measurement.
{"formula": "Mn3FeIr12", "space_group": "P4/mmm", "property": "orbital make-up of the electronic states", "method": {"name": "r²SCAN, with Löwdin's projections of the states", "program": "our DFT code", "known_error": "In our tests on 61 crystals, our DFT code and VASP agreed within 0.05 eV on a centre and 1 point on a share nine times in ten, but another choice of orbitals often changes a share by 10 to 60% of itself, and typically moves a centre by 0.1 eV, or by 0.3 for an early metal's d and 0.7 for a metal's p."}, "notes": ["Our DFT code projects the states on free atoms' orbitals, made orthogonal by Löwdin's method, and our own script averages over energy, so counts and shares are approximate.", "A shell's centre is the mean energy of the middle 80% of its filled states, over all its element's atoms, and its marks are the means around their 10% and 90% points. Its count includes its share of the bonds, so a formally empty shell has one too.", "Energies are from the Fermi level, and states are counted down to −12 eV. A shell may have gaps between its marks, so its centre is a mean and needn't be a level. Weight in a distant band can pull a mark far out, and the centre too.", "Densities of states are of both spins, and are converged to about 5%, except beside narrow peaks and in dips. Those at the Fermi level are averaged over about 0.1 eV, so beside a steep edge they take in its tail.", "The rest of the states lies in shells that aren't named, such as most elements' outer s, or in no orbital, as between the atoms. Most metals' empty p shells aren't projected on, so their neighbours' counts and shares take in part of that weight.", "These states are calculated without spin–orbit coupling, which would split Ir 5d.", "The remaining notes are on the crystal's structure and ground state.", "r²SCAN puts the magnetic metals Cr, Fe and Co too low in energy beside many of their compounds, so one that has been made can seem unstable, most of all where that element is among its competing phases.", "r²SCAN can give a metal moments that are too large, or that the real one lacks, and can choose the wrong order."], "structure": {"cell": {"a": 3.813, "c": 15.296}, "sites": [["Mn", "1a", 0, 0, 0], ["Mn", "2g", 0, 0, 0.2511], ["Fe", "1b", 0, 0, 0.5], ["Ir", "1c", 0.5, 0.5, 0], ["Ir", "1d", 0.5, 0.5, 0.5], ["Ir", "2h", 0.5, 0.5, 0.2504], ["Ir", "4i", 0, 0.5, 0.1254], ["Ir", "4i", 0, 0.5, 0.376]], "relaxed_in": "r²SCAN", "starting_structure": "a calculated one from the Alexandria database"}, "values": {"filled_shells": {"Mn 3d": {"electrons_per_atom": 5.6, "centre_eV": -2.87, "lower_mark_eV": -5.5, "upper_mark_eV": -0.8}, "Fe 3d": {"electrons_per_atom": 6.5, "centre_eV": -3.53, "lower_mark_eV": -5.9, "upper_mark_eV": -1.0}, "Ir 5d": {"electrons_per_atom": 7.9, "centre_eV": -3.51, "lower_mark_eV": -6.3, "upper_mark_eV": -0.7}}, "states_at_the_fermi_level_per_eV_per_atom": 0.89, "mean_states_per_eV_per_atom_in_ranges_from_the_fermi_level": {"−1.5 to 0 eV": 1.11, "−0.3 to 0 eV": 0.99, "0 to 0.3 eV": 0.83, "0 to 1.5 eV": 0.75}, "shares_at_the_fermi_level_percent": {"Ir 5d": 77, "Mn 3d": 12, "Fe 3d": 3, "the rest": 8}, "states_at_the_fermi_level_per_eV_per_atom_of_its_element": {"Mn 3d": 0.55, "Fe 3d": 0.43, "Ir 5d": 0.92}}, "ground_state": {"method": "r²SCAN", "program": "our DFT code", "energy_above_hull_meV_per_atom": 25, "magnetic_order": "ferrimagnetic"}, "notes_on_the_results": {"notes": ["Within 1.5 eV of the Fermi level the density of states, per eV and atom and averaged over about 0.1 eV, is highest (1.28) at the lower end of that range. Within 1.5 eV of the Fermi level it is lowest (0.61) at +0.85 eV."]}, "run_times": {"this_property": ["Our DFT code, r²SCAN single point with density of states (16 atoms, 243 k-points, 1,445-point k-mesh for the density of states, spin-polarised): 72 s on 16 vCPUs (AMD EPYC)."]}}